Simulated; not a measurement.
{"material": "amorphous Ga₂₈Se₇₂", "nominal_atomic_percent": {"Ga": 28.0, "Se": 72.0}, "how_its_cells_were_made": "A learned potential (a NEP) cooled 6 melts of about 100 atoms (starting temperature 1200 K) at 0.7 K/ps, under 0.3 GPa, and another, PET-MAD, annealed them. VASP, in r²SCAN+rVV10 without spin, then relaxed each glass's atoms and volume at 0 K. The melts were cooled under a load, which was chosen to bring six trial glasses near their measured densities. So fast a quench leaves more disorder than a real glass has, and the composition may really crystallise or unmix.", "cell": "Number 4 of 6. One cell's values scatter about the glass's.", "atoms_in_the_cell": {"Ga": 28, "Se": 72}, "structure": {"method": "A learned potential's quench, last relaxed in r²SCAN+rVV10 by our DFT code.", "cubic_cell_side_angstrom": 14.076, "positions_angstrom": {"Ga": [[5.97, 12.62, 6.3], [10.13, 8.79, 4.73], [0.22, 13.88, 10.82], [7.93, 11.31, 3.3], [3.86, 2.96, 10.74], [6.02, 6.25, 6.74], [5.21, 13.94, 2.93], [6.28, 0.11, 10.77], [12.05, 9.11, 1.83], [13.8, 0.05, 7.14], [13.94, 11.24, 13.69], [13.19, 10.68, 5.57], [13.01, 6.66, 4.4], [0.51, 2.91, 9.39], [11.78, 11.58, 9.16], [3.03, 8.67, 13.86], [4.12, 0.91, 14.0], [7.75, 13.81, 0.36], [2.75, 8.01, 10.22], [8.96, 4.6, 12.08], [2.5, 13.17, 5.43], [1.21, 11.02, 9.69], [3.18, 5.46, 8.17], [8.42, 11.66, 11.35], [6.4, 9.15, 0.24], [0.87, 9.6, 2.75], [4.46, 10.49, 4.1], [1.22, 5.49, 12.16]], "Se": [[12.13, 3.74, 12.84], [6.38, 3.27, 5.31], [11.87, 13.73, 10.45], [12.69, 13.28, 0.02], [5.27, 6.25, 2.01], [1.97, 0.4, 0.8], [1.13, 6.74, 8.66], [1.15, 2.64, 0.69], [7.63, 4.53, 3.74], [10.06, 1.8, 4.58], [7.68, 12.77, 8.06], [10.41, 1.0, 2.39], [2.36, 9.13, 4.6], [0.6, 0.38, 4.98], [13.05, 11.06, 3.17], [4.22, 0.07, 6.71], [12.0, 12.43, 6.83], [4.51, 2.14, 3.05], [0.38, 5.19, 5.64], [11.65, 3.45, 5.06], [9.03, 7.14, 6.07], [7.28, 4.3, 7.24], [3.26, 9.99, 9.16], [11.49, 12.23, 12.36], [8.53, 10.26, 13.53], [3.79, 6.03, 6.0], [3.33, 12.44, 3.29], [4.71, 6.5, 9.94], [12.82, 2.02, 8.08], [13.89, 7.48, 2.3], [0.68, 2.0, 11.58], [8.87, 6.94, 11.61], [7.15, 13.44, 4.24], [4.05, 0.65, 11.54], [1.38, 7.95, 12.17], [9.14, 11.9, 1.13], [6.04, 7.91, 8.51], [11.13, 5.31, 3.63], [13.32, 9.81, 9.39], [9.5, 11.03, 5.0], [1.34, 12.06, 11.93], [5.23, 2.78, 0.88], [13.65, 5.19, 13.89], [2.82, 3.08, 8.53], [10.25, 4.37, 0.02], [7.25, 6.77, 4.54], [6.98, 3.23, 12.4], [10.72, 5.3, 8.97], [0.0, 3.15, 2.65], [8.3, 1.75, 1.49], [6.65, 6.73, 0.19], [8.36, 13.98, 12.09], [12.28, 8.44, 5.98], [13.96, 5.27, 10.07], [10.09, 3.45, 10.24], [8.79, 6.67, 9.26], [6.26, 3.48, 10.15], [1.39, 13.34, 8.74], [6.27, 9.64, 2.66], [4.79, 9.74, 12.72], [3.05, 7.05, 1.56], [1.9, 10.59, 0.87], [6.33, 11.9, 9.83], [6.93, 1.45, 8.95], [1.53, 10.77, 6.17], [3.44, 4.71, 12.29], [10.01, 8.14, 2.44], [9.83, 10.42, 9.95], [1.68, 4.24, 3.96], [5.5, 10.31, 6.17], [12.34, 9.48, 13.6], [5.49, 13.04, 0.64]]}}, "density": {"method": "The volume that VASP's r²SCAN+rVV10 gave after the learned potential's quench.", "known_error": "It was about 4% under the measured density in 32 chalcogenide glasses and films.", "g_per_cm3": 4.55}, "thermal_conductivity": {"method": "Calculated by the harmonic theory of Allen and Feldman, in r²SCAN+rVV10 without spin, by our plane-wave PAW DFT code. That relaxed the cell's atoms again at its volume, to 0.003 eV/Å, and found its force constants by perturbation theory, at 420 eV and Γ. They were interpolated to 4×4×4 wavevectors. The long-ranged forces of the Born charges are left out in this cell, where the filled and empty levels at that k-point, which may be a defect's, lie within 0.5 eV, and the levels there are smeared by 0.05 eV. A mode's diffusivity sums its couplings to the others by the heat flux, and we gave that sum's delta function a Gaussian's standard deviation of 0.41 meV, which is four spacings of the lower half of the modes. The modes have Bose–Einstein statistics, and the structure is frozen at every temperature. Anharmonicity, the long free paths of sound waves, any electrons' heat and a film's interfaces are left out.", "known_error": "It usually reads low, and it failed its check on changes. For about 35 chalcogenide glasses and films at room temperature, it gave a median of about 0.75 of the measured value, and 0.6 to 1.15 for eight in ten. Most bulk selenides read about 0.7, as did Ge₂Sb₂Te₅, the best-measured film, while one laboratory's films and two Te-rich glasses mostly read high. It followed the changes among bulk Ge–Ga–Se glasses, but among like tellurides it did worse than assuming none. Other temperatures are unchecked, and many such glasses soften or crystallise below 600 K.", "at_300_k_w_per_m_k": 0.157, "along_x_y_and_z_at_300_k_w_per_m_k": [0.167, 0.132, 0.172], "by_temperature_w_per_m_k": {"100 K": 0.139, "150 K": 0.149, "200 K": 0.153, "250 K": 0.156, "300 K": 0.157, "400 K": 0.158, "500 K": 0.159, "600 K": 0.159}}, "run_times": ["r²SCAN+rVV10 relaxation, perturbation theory and Allen–Feldman sums in our DFT code (100 atoms): 2,578 s on 16 vCPUs (AMD EPYC)."]}